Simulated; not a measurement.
{"formula": "C6H6N4S2", "space_group": "P2_1/c", "property": "band gap under pressure", "method": {"name": "r²SCAN+rVV10, from cells of slightly less and more volume with the shape and atoms relaxed, at 0 K", "program": "dft", "known_error": "In our tests of r²SCAN on nine mostly stiff crystals without moments, the gap's dE/d ln V was on average 1.0 eV from the measured one and its dE/dP 7 meV per GPa, though a soft crystal's error per GPa can be many times that."}, "notes": ["Its molecules, chains or layers are only weakly bound to one another, so the modulus, and any slope per GPa, is rough.", "The remaining notes are on the crystal's structure and ground state.", "In a crystal of molecules, the gap in r²SCAN+rVV10 was typically 35 to 45% narrower than by G₀W₀ in our tests."], "structure": {"cell": {"a": 5.102, "b": 11.245, "c": 8.08, "beta": 126.35}, "sites": [["C", "4e", 0.0394, 0.0069, 0.2843], ["C", "4e", 0.0604, 0.5307, 0.0953], ["C", "4e", 0.3455, 0.6701, 0.3301], ["H", "4e", 0.2133, 0.5581, 0.808], ["H", "4e", 0.3247, 0.204, 0.6134], ["H", "4e", 0.47, 0.1922, 0.4659], ["N", "4e", 0.281, 0.6233, 0.1609], ["N", "4e", 0.4453, 0.2404, 0.5624], ["S", "4e", 0.1425, 0.6034, 0.4204]], "relaxed_in": "r²SCAN+rVV10", "starting_structure": "a measured one from the Crystallography Open Database"}, "values": {"gap_slope_with_pressure_meV_per_GPa": -69.8, "gap_slope_with_log_volume_eV": 1.3, "least_direct_gap_slope_with_log_volume_eV": 1.27, "hydrostatic_bulk_modulus_GPa": 18.6}, "ground_state": {"method": "r²SCAN+rVV10", "program": "dft", "energy_above_hull_meV_per_atom": 170, "band_gap_eV": 2.89, "magnetic_order": "none"}, "notes_on_the_results": {"notes": ["With 2% less and more volume (steps of 0.02 in ln V), and the shape and atoms relaxed, the pressure changes by +0.41 and −0.34 GPa, which is a bulk modulus of 18.6 GPa. Each 1% of volume changes a by 0.46%, b by 0.32% and c by 0.20%, and the angles too.", "The r²SCAN+rVV10 gap changes by −27 meV when squeezed and by +25 meV when stretched, so dE/d ln V is 1.30 eV and dE/dP is −69.8 meV per GPa.", "The least direct gap changes by −26 meV when squeezed and by +25 meV when stretched, so its dE/d ln V is 1.27 eV and its dE/dP is −68.4 meV per GPa."]}, "run_times": {"this_property": ["r²SCAN+rVV10 relaxation in a fixed cell, 9 runs (36 atoms, 120 k-points): from 9 s (1 step) to 71 s (7 steps) on 16 vCPUs, summing to 5.4 min.", "r²SCAN+rVV10 single point with band energies, 3 runs (36 atoms, 24 k-points): from 6 s (bands at 38 k-points) to 10 s (bands at 52 k-points) on 16 vCPUs, summing to 22 s.", "Together these used 92 vCPU-minutes."]}}